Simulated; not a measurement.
{"formula": "V4Fe", "space_group": "C2/m", "property": "relaxed structure and formation energy", "method": {"name": "r²SCAN", "program": "dft", "known_error": "On magnetic metals in our tests, it missed measured formation enthalpies by 0.08 eV per atom and volumes by 2% on average. Its competing phases and elements may have used any of our builds. Put on one zero, their energies agreed within 0.13 meV per atom in nine of ten, but about one magnetic run in fifty ended in another state."}, "notes": ["A learned potential took the relaxation's first steps, and DFT finished it. No distortion of lower symmetry was looked for, except any that an order of spins or orbitals brings, so the crystal may be unstable against one.", "The hull is built from a list of measured and predicted phases of these elements, in the same method. Most of those were relaxed by a learned potential and then loosely by DFT, which in a few left the potential's cell as it was.", "In our tests the cohesive energies of 22 transition metals missed by 0.4 eV per atom on average, and a compound carries its elements' errors in proportion.", "The states at the Fermi level are averaged over about 0.1 eV.", "A label such as V1 counts that element's sites, in the structure's order.", "The formation energy is relative to bcc V and ferromagnetic bcc Fe.", "Our list of phases has no other structure of this formula, so none was compared.", "r²SCAN puts the magnetic metals Cr, Fe and Co too low in energy beside many of their compounds, so one that has been made can seem unstable, most of all where that element is among its competing phases. In our tests, the formation energies of CoSb, Co₂P, Zr₂Co, HfCo₂, FeGe, FeSi and Cr₃Si lay about 0.1 to 0.2 eV per atom above measured ones, but those of Pt's alloys with Cr or Fe (CrPt₃, FePt, FePt₃ and Fe₃Pt) lay about as far below.", "r²SCAN can give a metal moments that are too large, or that the real one lacks, and can choose the wrong order."], "caution": "Some of these results are doubtful; see the notes after them.", "values": {"formation_energy_eV_per_atom": -0.029, "energy_above_hull_meV_per_atom": 41, "cohesive_energy_eV_per_atom": 4.7, "band_gap_eV": 0.0, "states_at_fermi_level_per_eV_per_atom": 0.85, "unenhanced_sommerfeld_coefficient_mJ_per_K2_per_mol_of_atoms": 1.99, "density_g_per_cm3": 6.8, "volume_Å3_per_atom": 12.68, "magnetic_order": "ferrimagnetic", "kind_of_order_is_decided_in_this_method": false, "net_moment_μB_per_formula_unit": 0.37, "dimensions_of_bonding": 3, "is_polar": false, "nearest_neighbours_Å": {"V–V": 2.48, "V–Fe": 2.52}, "neighbours": {"V1": "12 V (7 at 2.52 to 2.59 and 5 at 2.94 to 2.95 Å) and 2 Fe at 2.53 and 2.95 Å", "V2": "10 V at 2.48 to 2.95 Å and 4 Fe (2 at 2.52 and 2 at 2.93 Å)", "Fe": "12 V (6 at 2.52 to 2.53 and 6 at 2.93 to 2.95 Å) and 2 Fe at 2.59 Å"}, "lowest_mixture_of_other_formulas": [{"formula": "V3Fe", "space_group": "P4/mmm", "share_of_atoms": 0.743, "formation_energy_eV_per_atom": -0.085, "structure_is_by_analogy": true}, {"formula": "V17Fe", "space_group": "Cmmm", "share_of_atoms": 0.257, "formation_energy_eV_per_atom": -0.027, "structure_is_from": "our own calculations"}], "energy_above_that_mixture_meV_per_atom": 41}, "structure": {"cell": {"a": 12.001, "b": 4.126, "c": 2.586, "beta": 98.04}, "sites": [["V", "4i", 0.2005, 0, 0.8061], ["V", "4i", 0.4022, 0, 0.6023], ["Fe", "2a", 0, 0, 0]], "relaxed_in": "r²SCAN", "before_relaxation": {"source": "a calculated one from the Alexandria database", "space_group": "C2/m", "cell": {"a": 11.863, "b": 4.081, "c": 2.633, "beta": 98.09}, "sites": [["V", "4i", 0.1996, 0, 0.8064], ["V", "4i", 0.4032, 0, 0.6028], ["Fe", "2a", 0, 0, 0]]}}, "notes_on_the_results": {"notes": ["The relaxed crystal is itself among the listed phases, one from Alexandria.", "The magnetic order is undecided, since the lowest states are too close to rank with confidence."]}, "run_times": {"relaxation_and_ground_state": ["The learned potential PET-OMat, first guess at the structure, which DFT may not use (5 atoms): 8 s on 4 vCPUs (AMD EPYC).", "r²SCAN single point, 2 runs (5 atoms, spin-polarised): 21 s (160 k-points) and 3.9 min (648 k-points, light settings) on 4 vCPUs (AMD EPYC).", "r²SCAN single point (5 atoms, 720 k-points, spin-polarised, light settings): 1.7 min on 16 vCPUs (AMD EPYC).", "r²SCAN relaxation, 8 runs (spin-polarised): from 19 s (5 atoms, 630 k-points, 7 steps) to 65 s (10 atoms, 320 k-points, 7 steps) on 16 vCPUs (AMD EPYC), summing to 4.7 min.", "r²SCAN single point, 14 runs (5 atoms, light settings): from 9 s (768 k-points) to 38 s (768 k-points, spin-polarised) on 4 vCPUs (AMD EPYC), summing to 5.6 min.", "r²SCAN single point, 24 runs (spin-polarised): from 9 s (10 atoms, 384 k-points, light settings) to 35 s (10 atoms, 720 k-points) on 16 vCPUs (AMD EPYC), summing to 5.8 min.", "r²SCAN single point with band energies (5 atoms, 1,440 k-points, bands at 999 k-points, spin-polarised): 24 s on 16 vCPUs (AMD EPYC).", "Together these used 4.0 vCPU-hours."]}}